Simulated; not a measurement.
{"what": "The least recoil energy that knocks Cl off a surface, as in sputtering and in the ion step of plasma atomic layer etching", "surface": "Si(111), with one Cl on each top Si atom", "kick": "It's given to the Cl atom, along the outward normal.", "series": "Other records change the material, its ending, the modifier, its coverage, the kicked atoms or the angle.", "method": "Born–Oppenheimer molecular dynamics in plane-wave PAW DFT, with r²SCAN in VASP, a cutoff of 400 eV and no dipole correction. It has a shifted 2×2 mesh, Gaussian smearing of 0.08 eV, whose free energy it follows, and the PAW files Cl, H and Si.", "search": "The kicked atoms are given one common velocity, and the rest start still, at 0 K. Velocity Verlet moves them on VASP's forces, with no thermostat and a time step that keeps each move under about 0.1 Å. As bonds stretch, the electrons are solved again from spin-polarised starts, and a lower state is taken. A trial near the threshold then goes back to about where that state became the lower. The energy that it still gains is added to the outward motion of the kicked atoms and their ligands. A trial ends once the leading atom has turned back, or has come clear, with whatever it carries, by 2.5 Å more than the covalent radii's sum and at least 4 Å, or by 0.8 Å less once it's over the whole slab and pulled by under 0.2 eV/Å. One that does neither in 1.6 ps or 700 steps, or that nears the slab's next image, counts as not leaving. One that is clear counts as leaving if it has energy to spare. That is its kinetic energy along the normal, less the binding that remains and the numerical drift of the total energy, of which a hot molecule, or one with atoms that weren't kicked, is charged only its rise's share. The binding comes from the slab and the fragment calculated apart, each neutral and as it stands. Kicks are tried until one that takes it off and one that doesn't lie within 6%. That assumes that a stronger kick never does less, which can fail where the atom runs into others or can take them with it. Where that seemed likely, a weaker kick was tried too.", "limits": "This is one site and one direction, and counts only the first flight. What leaves is taken to be neutral, and the electrons stay in their lowest state that was found. Their total spin is free to change, which a real flight may be too quick for, and would then cost more. There are no vibrations, which would spread the threshold, and no spin–orbit coupling, which would lower it for a heavy open-shell atom. It isn't the ion energy at which sputtering begins, since an ion passes on only part of its energy, and that has to be turned outwards.", "check_against_measurements": "Three thresholds in r²SCAN were checked against electron-beam damage. A threshold's largest part is the energy to free an atom, which was checked by 24 elements' cohesive energies, without zero-point or spin–orbit terms. In r²SCAN those are a mean of 0.36 eV (6%) off, and the differences between elements 0.51 eV (25%), of which 94% have the right sign. The three thresholds meet the marks that were set beforehand, but those differences miss theirs, of 20%, so a comparison between elemental solids is rough. Its bonds to other elements weren't checked.", "slab": "Cl₉H₉Si₅₄, over 115 Å². The slab was cut from the bulk crystal, with 3 bilayers and an H-capped back. The lowest bilayer and its H are held. Its lattice is r²SCAN+rVV10's, from our DFT code. Its free atoms were relaxed in r²SCAN in VASP, to a largest force of 0.03 eV/Å.", "threshold_in_r²SCAN": {"eV": 4.86, "between_eV": [4.718, 4.977], "found": "where the spare energy vanishes, by interpolation", "the_Cl_leaves_just_above_it_as": "Cl", "ratio_to_the_frozen_removal_energy": 1.21}, "the_kicked_atoms": {"about": "In r²SCAN, before the kick. Bonds are judged by distance, up to 1.25 times the covalent radii's sum, but none is counted between a compound's cations, and only one for an H on a non-metal. Bader's charges scatter by about 0.1 e between like atoms, and divide a bond between the host's own atoms unreliably.", "kicked_mass_Da": 35.5, "depth_of_the_Cl_under_the_highest_atom_Å": 0.0, "bonds_to_the_rest_Å": {"Cl–Si": [2.06]}, "Bader_charges_e": {"the_kicked_Cl": -0.72, "mean_of_the_atoms_that_hold_it": {"Si": 0.76}}, "the_slab's_gap_on_these_k_points_eV": 1.36}, "frozen_removal_energy": {"about": "The energy to take the kicked atoms far away with every atom frozen, theirs and the slab's, as single points on the r²SCAN structure. The slab and the free atoms are each neutral, and each the lowest that a few starting spins led to. The other methods start from r²SCAN's electronic states, and only rVV10 has long-range dispersion. Nothing relaxes, so it's more than a desorption energy.", "eV": {"r²SCAN": 4.02, "r²SCAN+rVV10": 4.17, "PBEsol": 4.29, "RPBE": 3.68, "HSE06": 3.99}, "the_methods": "agree that it costs energy", "spread_eV": 0.61, "spread_%_of_r²SCAN's": 15.1, "moments_in_r²SCAN_μB": {"free Cl": 1, "the slab that is left": 1.0}}, "trials_in_r²SCAN": [{"kick_eV": 4.718, "outcome": "Cl comes clear, but would fall back", "after_fs": 120, "steps_calculated": 40, "highest_rise_Å": 2.67, "kinetic_energy_along_the_normal_eV": 0.15, "binding_that_remains_eV": 0.28, "spare_eV": -0.17, "gained_by_changes_of_spin_state_eV": 0.02, "drift_of_the_total_energy_%_of_the_kick": 0.9}, {"kick_eV": 4.977, "outcome": "Cl leaves", "after_fs": 97, "steps_calculated": 35, "highest_rise_Å": 2.72, "kinetic_energy_along_the_normal_eV": 0.49, "binding_that_remains_eV": 0.3, "spare_eV": 0.15, "gained_by_changes_of_spin_state_eV": 0.01, "drift_of_the_total_energy_%_of_the_kick": 0.7}, {"kick_eV": 5.932, "outcome": "Cl leaves", "after_fs": 71, "steps_calculated": 31, "highest_rise_Å": 2.74, "kinetic_energy_along_the_normal_eV": 1.62, "binding_that_remains_eV": 0.28, "spare_eV": 1.32, "gained_by_changes_of_spin_state_eV": 0.04, "drift_of_the_total_energy_%_of_the_kick": 0.4}], "the_slowest_flight_that_left": {"about": "In r²SCAN, after the kick of 4.977 eV. The rise, the kinetic energy and the pull are along the normal, for the centre of mass of the kicked atoms with any ligands that hung on them, less any that have broken away. Their moment is that within the PAW spheres, which hold only part of it.", "columns": ["fs", "rise_Å", "kinetic_energy_eV", "the_cell's_potential_energy_eV", "pull_back_eV_per_Å", "moment_μB"], "rows": [[10.26, 0.51, 3.93, 1.01, 2.83, 0.0], [23.04, 1.04, 2.52, 2.24, 2.37, 0.0], [39.39, 1.57, 1.43, 3.27, 1.81, 0.0], [57.44, 2.0, 0.83, 3.96, 0.96, 0.4], [85.27, 2.52, 0.53, 4.29, 0.29, 0.46]], "hardest_pull_eV_per_Å": 2.83, "at_a_rise_of_Å": 0.51, "as_Cl_comes_clear": {"angle_from_the_normal_deg": 0, "kinetic_energy_of_its_sideways_motion_eV": 0.0, "kinetic_energy_of_the_slab_eV": 0.21, "largest_move_of_an_atom_of_the_slab_Å": 0.43}}, "least_energy_of_a_particle_that_could_give_the_kick": {"about": "By the kinematics of one elastic head-on collision, from the r²SCAN threshold. They hold only for one direct hit from behind the atom, as by an electron that has crossed a thin foil, and aren't thresholds for a plasma's ions.", "an_ion_eV": {"He": 13.3, "Ne": 5.25, "Ar": 4.87, "Kr": 5.81, "Xe": 7.25}, "an_electron_keV": 73.2}, "tests_of_the_method": {"The frozen removal energy in r²SCAN on a Γ-centred 3×3 mesh": {"eV": 4.02, "difference_eV": 0.0, "difference_%": 0.0}}, "structure": {"about": "In Å, with atoms counted from 0.", "cell": [[11.531, 0.0, 0.0], [-5.766, 9.986, 0.0], [0.0, 0.0, 24.6]], "symbols": ["Si", "Si", "Si", "Si", "Si", "Si", "Si", "Si", "Si", "Si", "Si", "Si", "Si", "Si", "Si", "Si", "Si", "Si", "Si", "Si", "Si", "Si", "Si", "Si", "Si", "Si", "Si", "Si", "Si", "Si", "Si", "Si", "Si", "Si", "Si", "Si", "Si", "Si", "Si", "Si", "Si", "Si", "Si", "Si", "Si", "Si", "Si", "Si", "Si", "Si", "Si", "Si", "Si", "Si", "H", "H", "H", "H", "H", "H", "H", "H", "H", "Cl", "Cl", "Cl", "Cl", "Cl", "Cl", "Cl", "Cl", "Cl"], "positions": [[1.922, 7.767, 3.495], [5.766, 1.11, 3.495], [3.844, 4.438, 3.495], [5.766, 7.767, 3.495], [9.609, 1.11, 3.495], [7.687, 4.438, 3.495], [-1.922, 7.767, 3.495], [1.922, 1.11, 3.495], [0.0, 4.438, 3.495], [0.0, 6.658, 4.28], [3.844, 0.0, 4.28], [1.922, 3.329, 4.28], [3.844, 6.658, 4.28], [7.687, 0.0, 4.28], [5.766, 3.329, 4.28], [-3.844, 6.658, 4.28], [0.0, 0.0, 4.28], [-1.922, 3.329, 4.28], [3.844, 6.658, 6.628], [7.688, 0.0, 6.628], [5.766, 3.329, 6.628], [-3.843, 6.658, 6.628], [0.0, 0.0, 6.628], [-1.922, 3.329, 6.628], [0.0, 6.658, 6.628], [3.844, 0.0, 6.628], [1.922, 3.329, 6.628], [1.923, 5.548, 7.415], [0.001, 8.876, 7.415], [3.844, 2.219, 7.415], [5.766, 5.548, 7.415], [3.844, 8.876, 7.415], [7.688, 2.219, 7.415], [-1.921, 5.548, 7.415], [-3.843, 8.876, 7.415], [0.001, 2.219, 7.415], [5.766, 5.548, 9.77], [3.844, 8.877, 9.77], [7.688, 2.22, 9.77], [-1.921, 5.548, 9.77], [-3.843, 8.877, 9.77], [0.001, 2.22, 9.77], [1.922, 5.548, 9.77], [0.0, 8.877, 9.77], [3.844, 2.219, 9.77], [3.845, 4.438, 10.541], [1.923, 7.767, 10.541], [5.767, 1.11, 10.541], [7.688, 4.438, 10.541], [5.766, 7.767, 10.541], [9.61, 1.11, 10.541], [0.001, 4.438, 10.54], [-1.921, 7.767, 10.541], [1.923, 1.11, 10.541], [1.922, 7.767, 2.0], [5.765, 1.11, 2.0], [3.843, 4.438, 2.0], [5.765, 7.767, 2.0], [9.609, 1.11, 2.0], [7.687, 4.438, 2.0], [-1.922, 7.767, 2.0], [1.922, 1.11, 2.0], [0.0, 4.438, 2.0], [3.846, 4.438, 12.603], [1.924, 7.768, 12.602], [5.767, 1.11, 12.602], [7.689, 4.438, 12.603], [5.766, 7.767, 12.603], [9.61, 1.109, 12.602], [0.002, 4.438, 12.602], [-1.92, 7.767, 12.603], [1.924, 1.109, 12.602]], "held_atoms": [0, 1, 2, 3, 4, 5, 6, 7, 8, 9, 10, 11, 12, 13, 14, 15, 16, 17, 54, 55, 56, 57, 58, 59, 60, 61, 62], "kicked_atoms": [63], "direction_of_the_kick": [0, 0, 1], "moves_of_over_0.2_Å_by_the_end_of_the_trial_at_4.977_eV": {"Si 36": [-0.11, -0.06, 0.21], "Si 42": [0.11, -0.06, 0.21], "Si 44": [0.0, 0.12, 0.21], "Si 45": [0.0, 0.0, 0.43], "Cl 63": [0.0, 0.0, 2.72]}}, "run_times": ["r²SCAN relaxation in VASP (72 atoms): 329 s on 32 vCPUs (AMD EPYC).", "single point in VASP (r²SCAN), 7 runs (71 to 72 atoms): 76 to 461 s each on 32 vCPUs (AMD EPYC, Intel Xeon).", "single points of a free atom or molecule in VASP, in several spin states (r²SCAN) (1 atoms): 31 s on 16 vCPUs (AMD EPYC).", "a leg of a r²SCAN trajectory in VASP, 6 runs (72 atoms): 1,465 to 4,593 s each on 32 vCPUs (AMD EPYC, Intel Xeon).", "single points in VASP (r²SCAN, r²SCAN+rVV10, PBEsol, RPBE), 2 runs (71 to 72 atoms): 174 to 239 s each on 32 vCPUs (AMD EPYC, Intel Xeon).", "single points of a free atom or molecule in VASP, in several spin states (r²SCAN, r²SCAN+rVV10, PBEsol, RPBE) (1 atoms): 41 s on 16 vCPUs (AMD EPYC).", "r²SCAN single point in VASP, with Bader's charges by critic2 (72 atoms): 129 s on 32 vCPUs (AMD EPYC).", "single points in VASP (r²SCAN, HSE06), 2 runs (71 to 72 atoms): 853 to 2,097 s each on 32 vCPUs (AMD EPYC).", "single points of a free atom or molecule in VASP, in several spin states (r²SCAN, HSE06) (1 atoms): 42 s on 16 vCPUs (Intel Xeon)."]}